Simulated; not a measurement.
{"formula": "GaAlN2", "space_group": "I-42d", "property": "vacancy", "of": {"defect": "N vacancy", "charge": 0}, "method": {"name": "r²SCAN supercell, relaxed in a fixed cell", "program": "dft", "known_error": "In 25 pure metals the vacancy's energy was 0.3 eV from the measured one on average and up to 1.1 eV off, and five vacancies other than O's in compounds with a gap were 0.2 to 1.1 eV too low; no alloy or metallic compound was checked, and of magnetic compounds only two oxides, whose O vacancies were 0.3 and 0.9 eV too high."}, "notes": ["It is in a supercell of 96 atoms that repeats every 10.4 Å.", "In the compound the chemical potential of N is at most its element's, and wherever it is lower, the vacancy costs less by as much.", "Only the neutral defect was calculated, though in a crystal with a gap a charged one may cost less.", "The remaining notes are on the crystal's structure and ground state.", "The gap in r²SCAN is typically 20 to 30% too narrow, by our tests."], "caution": "The crystal's structure or ground state is in some doubt; see the notes after the results.", "structure": {"cell": {"a": 4.432, "c": 8.871}, "sites": [["Ga", "4a", 0, 0, 0], ["Al", "4b", 0, 0, 0.5], ["N", "8d", 0.2626, 0.25, 0.125]], "relaxed_in": "r²SCAN", "starting_structure": "a calculated one from the Alexandria database"}, "values": {"formation_energy_with_its_atom_put_in_its_element_eV": 5.08, "the_same_with_no_atom_moved_eV": 5.3, "element_as": "N₂ molecules", "change_of_net_moment_muB": 1.0}, "ground_state": {"method": "r²SCAN", "program": "dft", "energy_above_hull_meV_per_atom": 14, "magnetic_order": "none"}, "notes_on_the_results": {"notes": ["Relaxing moves the nearest atoms: 2 Al by 0.01 Å inwards; 2 Ga by 0.07 Å inwards.", "The crystal's gap in r²SCAN is 3.43 eV, and the vacancy leaves 1.0 electrons in it, about 2.6 eV above the valence band. Further filled levels lie up to about 0.2 eV above the valence band.", "A learned potential (PET-OMat) gave DFT its first guess, and found no other low minimum by pushing the atoms around this vacancy.", "The remaining notes are on the crystal's structure and ground state.", "Another structure of this formula, one from the Materials Project in space group P3m1, lies 6 meV per atom below the crystal."]}, "run_times": {"this_property": ["The learned potential PET-OMat, relaxations of a supercell with a vacancy (95 atoms, 1 defect position): 43 s on 16 vCPUs (AMD EPYC).", "r²SCAN relaxation in a fixed cell, 3 runs (8 k-points): from 23 s (96 atoms, 4 steps) to 91 s (95 atoms, spin-polarised, 8 steps) on 16 vCPUs (AMD EPYC), summing to 2.5 min.", "r²SCAN single point, 4 runs (95 atoms, spin-polarised): from 35 s (8 k-points) to 88 s (18 k-points) on 16 vCPUs (AMD EPYC), summing to 3.3 min.", "r²SCAN single point, 2 runs (8 atoms): 7 s (96 k-points) and 10 s (216 k-points) on 4 vCPUs (AMD EPYC).", "Together these used 1.8 vCPU-hours.", "Its runs, timed or not, include those on the perfect crystal, but not any shared ones behind its element's energy."]}}